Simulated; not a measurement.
{"what": "Modifying a surface, as before an etch: added Br, on bare Ru(10-10)", "coverage": "16 Br atoms in the cell, which is 17.4 per nm², or 2 for each (1×1) cell of the unreconstructed face", "series": "The coverage changes, through 1, 2, 4, 6, 8, 12 and 16 in the cell.", "method": "Plane-wave PAW DFT in our DFT code, with a smooth cutoff centred on 570 eV, a shifted 3×4 mesh, a dipole correction, and Gaussian smearing of 0.2 eV, extrapolated to zero. Slabs and gases were relaxed in r²SCAN+rVV10. RPBE and rev-vdW-DF2 are single points on the r²SCAN+rVV10 structures and lattice, and of those only rev-vdW-DF2 has dispersion. The cell keeps the untreated lattice, so a modified layer can be strained. Energies have no zero-point, thermal or spin–orbit terms, and none is a barrier. Each slab's energy had a search for lower electronic states, spin-polarised ones included. Each gas is the lowest of a few shapes, in each functional's own lowest spin, which needn't be the measured ground state.", "starting_surface": "Ru₆₄, over 91.7 Å². The slab was cut from the bulk crystal, with 8 atomic layers. The lowest 2 are held at the bulk's places.", "search": "Basin hopping with short anneals, on the learned potentials PET-MAD-XS and PET-MAD-S (1.6), which have no spin, tried 19,606 structures, with the added atoms on the surface, in its bonds and beneath it. From the lowest, 400 more were tried on another learned potential. In at least one round the lowest there didn't count, as part of its layer had come off or stood too high. The lowest structures at a neighbouring coverage (after a further search) and with other added elements were also tried here, first on a learned potential. The surface's own atoms could move, but none was added or lost. A structure didn't count if a molecule had come off, if two like added atoms had bonded, if one lay among the held atoms, or if it stood over 6 Å above the starting top. As that limit had refused lower structures here, a last search of 8,581 more, and then on the other potential, allowed 9 Å. DFT calculated 25 of them and relaxed 12, with PET-MAD-S choosing the optimiser's steps. The lowest in this cell needn't be the real surface's form, nor one that it can reach.", "known_errors": "This kind's check against measurements passed for structures, and missed for energies and levels. In r²SCAN+rVV10, 25 bond lengths of adatoms on metals, Si and Ge were off by a mean 1.3% (0.03 Å), and the commonest site was right in all 30 layers, though for I on Ni(100) the lowest structure was a rebuilt one, and not the measured overlayer. It overbound H, O, Cl and I on metals by a mean 12% of the bond to the free atom (0.41 eV in 14 cases, against a mark of 8%), and by 28% in the four with a halogen. On those 14, rev-vdW-DF2 erred by 12% and RPBE by 5%. They take the lowest calculated coverage, which can be below the measured one. In r²SCAN+rVV10, eight changes of a work function, ionisation energy or electron affinity were off by a mean 38% (0.51 eV, against a mark of 25%), and 11 of 12 measured signs were right. The largest error was 87% (2.6 eV), for O on diamond, where the search found a rebuilt layer that the real surface needn't have. Against nine measured enthalpies of reactions among main-group gases, the bare electronic energies were off by a mean 2% (0.16 eV) in r²SCAN+rVV10, 8% in RPBE, 5% in rev-vdW-DF2 and 2% in HSE06. Against four of tungsten's fluorides, which also lack spin–orbit coupling, r²SCAN+rVV10 overbound by a mean 7% (0.9 eV). Removal energies haven't been checked against measurements, and aren't etch rates. They can jump by several eV between coverages, with how well the hole heals. Of about 1,600 whose remaining atoms another calculation also reached, a fifth were over 10% lower with the rest in its lowest known form. RPBE's removal energies can be far below the others'. In one test each on Si, TiN and HfO₂, relaxing the slabs in RPBE at its own volume raised them by 1, 5 and 19% (up to 0.65 eV), which closed under a fifth of that difference. A second search, twice as hard and from another seed, ended over 0.05 eV a cell above or below the first in 3 of 78 plain overlayers, and in 33 of 76 rebuilt layers. Those 33 differed by a median 3% of the mean reaction energy (0.04 eV), and four by over 10%. On the same structures and one k-point, VASP differed from our DFT code by a mean 0.7% in both 173 reaction energies (0.01 eV) and 100 removal energies (0.03 eV). Lower structures can still have been missed. A rebuilt layer's shift of levels depends on the structure that its search ended in, which all the methods share. In 76 such layers a second search moved it by a mean 22% (0.24 eV) in r²SCAN+rVV10, and by up to 2 eV, with a change of sign. It moved 78 plain overlayers' shifts by a mean 4%, and seven of those by 0.05 to 0.5 eV.", "doubts": ["Some of these results are doubtful; see the notes after them."], "lowest_structure_in_r²SCAN+rVV10": "Back bonds broken in the cell: 16. Added atoms that lie beneath a neighbour: 4. Atoms other than H, N, O, S and halogens that lie over 1.2 Å from the starting places that they best match: 2 Ru (up to 7.0 Å; 2 lifted by over 1.5 Å, and at most 6.2).", "reaction_energies_eV (negative is downhill)": [{"reaction": "1/2 Br₂(g) → Br(surface)", "mean_from_the_starting_surface": {"r²SCAN+rVV10": -1.43, "RPBE": -0.81, "rev-vdW-DF2": -1.25}, "methods_on_its_sign": "they agree"}, {"reaction": "Br(g) → Br(surface)", "mean_from_the_starting_surface": {"r²SCAN+rVV10": -2.59, "RPBE": -1.92, "rev-vdW-DF2": -2.49}, "methods_on_its_sign": "they agree"}, {"reaction": "HBr(g) → Br(surface) + 1/2 H₂(g)", "mean_from_the_starting_surface": {"r²SCAN+rVV10": -0.9, "RPBE": -0.33, "rev-vdW-DF2": -0.8}, "methods_on_its_sign": "they agree"}], "taking_off_an_atom": {"about": "The energy to take one atom of the surface into the gas, alone or with ligands from within 5 Å. PET-MAD-S ranked up to 12 unlike atoms that have enough within that reach, mostly with only their own and the nearest others, and DFT relaxed what the easiest of those left behind. That had no further search, so each value is an upper bound on its reaction's energy in this cell. A lone atom was taken from a modified site. Bonds and moves are net changes, since a like atom can drop into the hole. Only these products were tried.", "from_this_surface": [{"leaves_as": "RuBr₄(g)", "its_unpaired_electrons_in_r²SCAN+rVV10": 4, "energy_eV": {"r²SCAN+rVV10": 2.06, "RPBE": 0.4, "rev-vdW-DF2": 1.98}, "methods_on_the_sign": "they agree", "bonds_cut": {"Ru–Br": 3}, "its_ligands": "It had 4 of its 4 ligands already.", "atoms_tried": 2, "largest_move_of_the_rest_Å": 0.47, "doubts": ["Some of these results are doubtful; see the notes after them."], "notes_on_the_results": {"doubts": ["In r²SCAN+rVV10 the program warned of: unconfirmed state.", "In RPBE the program warned of: unconfirmed state.", "In rev-vdW-DF2 the program warned of: unconfirmed state."]}}], "from_the_starting_surface": [{"leaves_as": "Ru(g)", "its_unpaired_electrons_in_r²SCAN+rVV10": 4, "energy_eV": {"r²SCAN+rVV10": 7.91, "RPBE": 6.92, "rev-vdW-DF2": 8.22}, "methods_on_the_sign": "they agree", "bonds_cut": {"Ru–Ru": 8}, "atoms_tried": 3, "largest_move_of_the_rest_Å": 0.07, "doubts": ["Some of these results are doubtful; see the notes after them."], "notes_on_the_results": {"doubts": ["It's magnetic in r²SCAN+rVV10 (13.0 μB over all atoms) but hardly or not at all in RPBE, so that may be r²SCAN's known excess of magnetism.", "In r²SCAN+rVV10 the program warned of: unconfirmed state.", "In RPBE the program warned of: unconfirmed state.", "In rev-vdW-DF2 the program warned of: unconfirmed state."]}}], "gave_no_value": ["RuBr₃"]}, "the_modified_layer": {"about": "All in r²SCAN+rVV10, as means over each group. For the surface's own atoms, two numbers are the values before and after the modification. Bonds are judged by distance. A back bond joins two of the starting surface's atoms, other than H and terminal groups, and counts as broken once it's 25% longer or another atom has gone into it. ICOHP (more negative for a stronger covalent bond, and not a bond energy) and the bond order ICOBI come from our DFT code's own, still provisional projection, and compare only between bonds of the same elements. Bader's charges are left out where their basins are in doubt. Löwdin's depend on the projection, and show only trends.", "added_atoms": [{"atoms": "5 Br, bonded to 2 Ru", "height_over_those_Å": 1.9, "Bader_charge_e": -0.28, "Löwdin_charge_e": -0.11, "Br–Ru": {"length_Å": 2.49, "range_Å": [2.41, 2.56], "ICOHP_eV": -2.46, "ICOBI": 0.42}}, {"atoms": "4 Br, bonded to 1 Ru", "height_over_those_Å": 0.78, "Bader_charge_e": -0.3, "Löwdin_charge_e": -0.21, "Br–Ru": {"length_Å": 2.405, "range_Å": [2.38, 2.43], "ICOHP_eV": -3.41, "ICOBI": 0.79}}, {"atoms": "3 Br, bonded to 3 Ru", "height_over_those_Å": 2.0, "Bader_charge_e": -0.27, "Löwdin_charge_e": -0.06, "Br–Ru": {"length_Å": 2.572, "range_Å": [2.53, 2.7], "ICOHP_eV": -1.84, "ICOBI": 0.29}}, {"atoms": "2 Br, bonded to 2 Ru, with at least one of those over 0.6 Å above it", "height_over_those_Å": -0.86, "Bader_charge_e": -0.34, "Löwdin_charge_e": -0.21, "Br–Ru": {"length_Å": 2.564, "range_Å": [2.53, 2.59], "ICOHP_eV": -2.16, "ICOBI": 0.41}}, {"atoms": "1 Br, bonded to 1 Ru, with at least one of those over 0.6 Å above it", "height_over_those_Å": -1.12, "Bader_charge_e": -0.34, "Löwdin_charge_e": -0.27, "Br–Ru": {"length_Å": 2.434, "ICOHP_eV": -3.14, "ICOBI": 0.7}}, {"atoms": "1 Br, bonded to 4 Ru, with at least one of those over 0.6 Å above it", "height_over_those_Å": 0.95, "Bader_charge_e": -0.32, "Löwdin_charge_e": -0.07, "Br–Ru": {"length_Å": 2.631, "range_Å": [2.56, 2.82], "ICOHP_eV": -1.61, "ICOBI": 0.24}}], "lowest_and_highest_added_atom_over_the_starting_top_Å": [1.58, 7.65], "mean_distance_to_the_nearest_like_added_atom_Å": {"Br": 3.34}, "the_surface's_atoms": [{"atoms": "8 Ru, bonded to 1 Br of the added atoms", "rise_Å": -0.05, "Bader_charge_e": [-0.03, 0.13], "change_of_Löwdin_charge_e": 0.12, "back_bonds_an_atom": {"before": 10.0, "kept": 9.0, "broken": 1.0}, "kept_back_bonds": {"to": "Ru", "length_Å": [2.645, 2.642], "ICOHP_eV": [-1.54, -1.58], "ICOBI": [0.33, 0.347]}}, {"atoms": "6 Ru, bonded to 2 Br of the added atoms", "rise_Å": 0.04, "Bader_charge_e": [-0.04, 0.22], "change_of_Löwdin_charge_e": 0.12, "size_of_the_Hirshfeld_moment_μB": [0.75, 0.06], "back_bonds_an_atom": {"before": 8.0, "kept": 7.3, "broken": 0.7}, "kept_back_bonds": {"to": "Ru", "length_Å": [2.621, 2.647], "ICOHP_eV": [-1.66, -1.54], "ICOBI": [0.39, 0.358]}}, {"atoms": "2 lifted Ru, bonded to 6 Br of the added atoms", "rise_Å": 5.31, "Bader_charge_e": [-0.04, 1.02], "change_of_Löwdin_charge_e": 0.61, "size_of_the_Hirshfeld_moment_μB": [0.75, 1.21], "back_bonds_an_atom": {"before": 8.0, "kept": 0.0, "broken": 8.0}}], "broken_back_bonds_in_the_cell": 16, "the_cell's_net_and_summed_absolute_moments_μB": {"before": [-0.0, 13.8], "after": [3.39, 10.7], "note": "6.2 of that last sum lies on the held atoms at the slab's back, and not in the modified layer."}}, "levels_eV": {"work_function_before_and_after": {"r²SCAN+rVV10": [4.86, 6.34], "RPBE": [4.57, 6.06], "rev-vdW-DF2": [5.01, 6.3]}, "its_change": {"r²SCAN+rVV10": 1.48, "RPBE": 1.49, "rev-vdW-DF2": 1.28}}, "other_structures": {"others_that_r²SCAN+rVV10_relaxed_to_within_0.01_to_0.2_eV_a_cell": 1, "some_with_other_sites_or_bonds (which needn't be the next lowest)": [{"r²SCAN+rVV10_energy_above_this_one_eV_a_cell": 0.04, "added_atoms": "4 Br bonded to 1 Ru; 4 Br bonded to 2 Ru; 4 Br bonded to 3 Ru; 2 Br bonded to 2 Ru, with at least one of those over 0.6 Å above it; 1 Br bonded to 1 Ru, with at least one of those over 0.6 Å above it; 1 Br bonded to 3 Ru, with at least one of those over 0.6 Å above it. Broken bonds of the surface's own: 16."}, {"r²SCAN+rVV10_energy_above_this_one_eV_a_cell": 1.04, "added_atoms": "8 Br bonded to 1 Ru; 4 Br bonded to 3 Ru; 2 Br bonded to 2 Ru; 2 Br bonded to 3 Ru, with at least one of those over 0.6 Å above it. Broken bonds of the surface's own: 16."}]}, "structure": {"about": "Relaxed in r²SCAN+rVV10, in Cartesian Å, and without its 32 deepest atoms.", "cell": [[10.788, 0.0, 0.0], [0.0, 8.504, 0.0], [0.0, 0.0, 27.0]], "added": ["Br 0.05 1.52 17.28", "Br 8.34 7.49 17.23", "Br 0.98 6.64 16.56", "Br 8.52 1.41 14.68", "Br 3.70 6.57 14.23", "Br 1.24 3.98 14.20", "Br 1.11 0.43 14.12", "Br 9.51 6.49 14.06", "Br 1.34 6.26 11.55", "Br 6.72 1.97 11.45", "Br 4.04 4.43 11.43", "Br 9.44 0.25 11.38", "Br 6.70 6.29 11.29", "Br 4.10 0.10 11.27", "Br 9.52 4.31 11.25", "Br 1.28 2.08 11.22"], "others": ["Ru 10.02 8.36 15.79", "Ru 1.28 6.40 14.11", "Ru 0.00 7.43 9.70", "Ru 2.67 7.42 9.68", "Ru 5.39 3.19 9.68", "Ru 8.11 7.44 9.67", "Ru 8.06 3.18 9.66", "Ru 2.72 3.21 9.65", "Ru 6.69 5.35 8.92", "Ru 4.08 5.32 8.92", "Ru 6.70 1.07 8.91", "Ru 9.49 5.28 8.91", "Ru 4.09 1.03 8.91", "Ru 9.48 1.06 8.91", "Ru 1.31 1.09 8.90", "Ru 1.31 5.31 8.89", "Ru 1.34 7.45 7.42", "Ru 9.45 7.43 7.42", "Ru 6.73 3.20 7.42", "Ru 4.06 3.18 7.41", "Ru 4.05 7.44 7.40", "Ru 6.74 7.44 7.40", "Ru 9.45 3.18 7.40", "Ru 1.34 3.19 7.39", "Ru 8.09 1.06 6.67", "Ru 2.70 5.32 6.67", "Ru 8.09 5.31 6.66", "Ru 2.70 1.06 6.65", "Ru 5.40 5.32 6.65", "Ru 5.40 1.05 6.65", "Ru 10.79 1.07 6.65", "Ru 10.79 5.31 6.64"]}, "notes_on_the_results": {"doubts": ["In r²SCAN+rVV10 the program warned of: unconfirmed state.", "In RPBE the program warned of: unconfirmed state.", "In rev-vdW-DF2 the program warned of: unconfirmed state.", "Of the starting surface: It's magnetic in r²SCAN+rVV10 (13.8 μB over all atoms) but hardly or not at all in RPBE, so that may be r²SCAN's known excess of magnetism."]}, "run_times": ["r²SCAN+rVV10 relaxation of the starting surface in our DFT code, with other functionals' single points (64 atoms): 5,924 s on 16 vCPUs (AMD EPYC).", "r²SCAN+rVV10 relaxations of a gas in our DFT code, with other functionals' single points, 6 runs (1 to 5 atoms): 29 to 1,351 s each on 8 vCPUs (AMD EPYC).", "relaxations with the treatment undone, on the learned potential PET-MAD-S (1.6): 27 s on 32 vCPUs (AMD EPYC 9755).", "r²SCAN+rVV10 relaxations of the surfaces that products leave behind, in our DFT code, with other functionals' single points, 3 runs (63 to 76 atoms): 1,824 to 7,369 s each on 32 vCPUs (AMD EPYC, AMD EPYC 9755).", "basin hopping on the learned potentials PET-MAD-XS and PET-MAD-S (1.6), 4 runs (80 atoms): 1,314 to 2,038 s each on 16 vCPUs (AMD EPYC, Intel Xeon).", "random changes to structures, with no calculation, 4 runs: 4 to 6 s each on 4 vCPUs (AMD EPYC, Intel Xeon).", "relaxations with a learned potential, and not DFT, 7 runs (80 atoms): 1 to 21 s each on one shared H100.", "r²SCAN+rVV10 relaxations of a coverage's candidates in our DFT code, with other functionals' single points (80 atoms): 12,489 s on 60 vCPUs (AMD EPYC).", "r²SCAN+rVV10 relaxations of a coverage's candidates in our DFT code, with other functionals' single points (80 atoms): 17,003 s on 32 vCPUs (AMD EPYC 9755)."]}